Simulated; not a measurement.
{"formula": "La2CuHfS5", "space_group": "Cmc2_1", "property": "electric field gradients and quadrupole couplings", "method": {"name": "r²SCAN", "program": "dft", "known_error": "In our tests on 74 crystals, 83 quadrupole couplings of various elements lay typically 10% from the measured ones, and within 25% four times in five, though small ones can be far off."}, "notes": ["The gradients are for atoms at rest. Vzz is the tensor's principal value of largest size. A coupling is the size of eQVzz/h, for the isotope's tabulated quadrupole moment Q (Stone, IAEA, INDC(NDS)-0833, 2021). A site's number counts its element's sites in the structure's order.", "Spin–orbit coupling is left out, which can move the gradients at and beside Hf. In our tests it moved some heavy elements' by next to nothing, and Bi's in Bi₂Se₃ by over half."], "caution": "Some of these results are doubtful; see the notes after them.", "structure": {"cell": {"a": 3.875, "b": 16.635, "c": 11.738}, "sites": [["La", "4a", 0, 0.117, 0], ["La", "4a", 0, 0.1244, 0.3737], ["Cu", "4a", 0, 0.4384, 0.2576], ["Hf", "4a", 0, 0.1884, 0.6791], ["S", "4a", 0, 0.042, 0.6573], ["S", "4a", 0, 0.2964, 0.0301], ["S", "4a", 0, 0.3064, 0.3293], ["S", "4a", 0, 0.3464, 0.6845], ["S", "4a", 0, 0.4971, 0.9274]], "relaxed_in": "r²SCAN", "starting_structure": "a calculated one from the Alexandria database"}, "values": {"sites": {"La1": {"Vzz_1e21_V_per_m2": 6.03, "asymmetry": 0.48, "isotope": "139La", "quadrupole_coupling_size_MHz": 30.0, "highest_NQR_line_MHz": 6.28}, "La2": {"Vzz_1e21_V_per_m2": -6.8, "asymmetry": 0.98, "isotope": "139La", "quadrupole_coupling_size_MHz": 33.9, "highest_NQR_line_MHz": 6.5}, "Cu": {"Vzz_1e21_V_per_m2": 6.04, "asymmetry": 0.12, "Vzz_axis": "towards a neighbouring S", "isotope": "63Cu", "quadrupole_coupling_size_MHz": 32.2, "highest_NQR_line_MHz": 16.1}, "Hf": {"Vzz_1e21_V_per_m2": -11.4, "asymmetry": 0.15, "isotope": "177Hf", "quadrupole_coupling_size_MHz": 930, "highest_NQR_line_MHz": 199}, "S1": {"Vzz_1e21_V_per_m2": -3.55, "asymmetry": 0.53, "isotope": "33S", "quadrupole_coupling_size_MHz": 5.95, "highest_NQR_line_MHz": 3.11}, "S2": {"Vzz_1e21_V_per_m2": -3.45, "asymmetry": 0.61, "isotope": "33S", "quadrupole_coupling_size_MHz": 5.79, "highest_NQR_line_MHz": 3.07}, "S3": {"Vzz_1e21_V_per_m2": -1.76, "asymmetry": 0.86, "isotope": "33S", "quadrupole_coupling_size_MHz": 2.96, "highest_NQR_line_MHz": 1.65}, "S4": {"Vzz_1e21_V_per_m2": 1.21, "asymmetry": 0.07, "isotope": "33S", "quadrupole_coupling_size_MHz": 2.03, "highest_NQR_line_MHz": 1.02}, "S5": {"Vzz_1e21_V_per_m2": 1.25, "asymmetry": 1.0, "isotope": "33S", "quadrupole_coupling_size_MHz": 2.09, "highest_NQR_line_MHz": 1.21}}}, "ground_state": {"method": "r²SCAN", "program": "dft", "energy_above_hull_meV_per_atom": 76, "magnetic_order": "none"}, "notes_on_the_results": {"notes": ["Among the atoms of Cu, Vzz lies along 2 different directions.", "By Löwdin's projections, Cu's d orbitals hold 9.73 electrons, and dxy + dx²−y² − (dxz + dyz)/2 − dz² is +0.03, with z along the axis of Vzz. These counts move charge from anions to cations, so they compare only between sites with like neighbours, and to about 0.03 electron. A positive imbalance makes Vzz more positive, but uneven p orbitals, which aren't counted, often outweigh it.", "At La1, La2, Hf, S1, S2, S3, S4 and S5, a coarser mesh of k-points may change the gradient by up to a quarter, or by 0.04 × 10²¹ V/m² where it is small.", "Where the asymmetry is near 1, Vzz's sign and axis say little."]}, "run_times": {"this_property": ["r²SCAN single point with electric field gradients, 2 runs (18 atoms): 47 s (240 k-points) and 94 s (480 k-points) on 16 vCPUs (Intel Xeon).", "r²SCAN single point (18 atoms, 240 k-points): 49 s on 16 vCPUs (Intel Xeon).", "Together these used 51 vCPU-minutes."]}}